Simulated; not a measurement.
{"material": "amorphous La₄₀Ta₃₅Al₂₅ oxide", "nominal_atomic_percent": {"Al": 8.77, "La": 14.04, "O": 64.91, "Ta": 12.28}, "how_its_cells_were_made": "The learned potential PET-MAD-S 1.6 cooled 6 melts of about 103 atoms (starting temperature 4200 to 4500 K) at 92 to 98 K/ps, with its pressure corrected to DFT's, to 45% of their starting temperature, and then to 300 K in a few ps. VASP, in r²SCAN+rVV10 without spin, then relaxed each glass's atoms and volume at 0 K. Springs kept the hot anions from pairing. So fast a quench leaves more disorder than a real glass has, and the composition may really crystallise or unmix.", "cell": "Number 6 of 6. One cell's values scatter about the glass's.", "atoms_in_the_cell": {"Al": 9, "La": 14, "O": 67, "Ta": 13}, "structure": {"method": "A learned potential's quench, last relaxed in r²SCAN+rVV10 by our DFT code.", "cubic_cell_side_angstrom": 11.322, "positions_angstrom": {"Al": [[2.79, 5.39, 3.06], [2.78, 0.25, 1.91], [2.04, 0.39, 5.04], [9.09, 8.99, 5.48], [2.46, 8.98, 6.57], [10.35, 3.75, 0.33], [8.69, 0.49, 0.53], [0.83, 6.03, 1.02], [4.4, 7.19, 4.93]], "La": [[7.34, 11.06, 3.72], [0.01, 3.96, 4.48], [2.37, 3.39, 0.6], [9.21, 7.46, 2.5], [7.5, 5.96, 5.98], [5.53, 7.36, 8.68], [5.63, 6.22, 1.25], [10.72, 3.96, 8.13], [4.18, 3.27, 4.85], [0.42, 9.33, 0.13], [5.62, 10.63, 6.91], [10.49, 0.5, 6.42], [8.61, 9.58, 8.66], [3.69, 10.13, 9.9]], "O": [[10.99, 6.5, 4.58], [8.04, 10.36, 10.98], [10.06, 8.5, 10.11], [2.63, 1.74, 5.98], [2.1, 8.25, 10.05], [3.19, 8.53, 4.99], [4.82, 7.72, 3.2], [6.23, 3.33, 1.31], [0.23, 4.42, 1.43], [5.89, 2.72, 9.78], [5.45, 11.26, 10.91], [5.56, 7.3, 6.21], [8.77, 3.78, 4.33], [9.86, 10.23, 4.44], [3.1, 0.08, 3.68], [3.74, 9.15, 7.77], [7.68, 9.19, 2.03], [1.62, 11.3, 10.36], [1.63, 10.47, 6.17], [9.64, 5.65, 6.84], [1.03, 0.44, 1.82], [7.9, 9.95, 6.31], [1.02, 1.9, 8.29], [1.52, 7.62, 7.23], [10.33, 0.18, 11.22], [1.71, 5.63, 10.8], [10.94, 9.37, 2.26], [5.84, 1.61, 5.95], [10.2, 8.43, 6.71], [8.1, 7.1, 8.91], [10.7, 2.71, 6.2], [6.84, 2.18, 3.58], [8.09, 6.87, 0.35], [6.3, 4.19, 5.11], [3.9, 1.48, 1.12], [7.86, 1.79, 10.88], [7.39, 0.54, 8.24], [9.12, 3.27, 1.5], [2.97, 9.82, 1.66], [3.38, 5.82, 8.59], [6.03, 5.08, 7.96], [2.15, 3.76, 3.5], [5.39, 10.3, 2.17], [0.14, 2.68, 10.77], [11.25, 6.33, 8.86], [0.86, 5.05, 6.56], [4.0, 3.46, 7.28], [3.91, 0.59, 8.32], [3.17, 3.07, 9.63], [7.43, 5.51, 2.67], [1.77, 6.58, 2.34], [10.78, 7.0, 0.62], [9.36, 0.56, 2.25], [7.91, 3.27, 7.37], [5.49, 8.4, 11.27], [5.3, 10.18, 4.64], [8.54, 1.14, 5.29], [6.25, 9.46, 8.78], [10.73, 10.94, 8.6], [3.83, 4.85, 1.74], [3.71, 5.64, 4.55], [0.45, 0.82, 4.37], [5.12, 5.44, 10.45], [9.64, 4.77, 10.4], [8.35, 7.71, 4.6], [9.64, 1.94, 8.97], [7.01, 0.63, 1.41]], "Ta": [[7.76, 2.13, 8.94], [4.1, 9.5, 3.32], [4.75, 4.3, 9.01], [11.16, 6.71, 6.4], [2.89, 2.05, 7.92], [10.89, 11.11, 2.95], [6.51, 9.82, 0.63], [7.39, 2.58, 5.58], [7.75, 3.66, 2.69], [5.87, 1.74, 0.32], [1.77, 6.67, 9.14], [9.33, 6.73, 10.31], [0.06, 0.9, 9.82]]}}, "density": {"method": "The volume that VASP's r²SCAN+rVV10 gave after the learned potential's quench.", "known_error": "It was 4% from the measured density (root mean square) in 45 oxide glasses and dense films.", "g_per_cm3": 6.42}, "thermal_conductivity": {"method": "Calculated by the harmonic theory of Allen and Feldman, in r²SCAN+rVV10 without spin, by our plane-wave PAW DFT code. That relaxed the cell's atoms again at its volume, to 0.003 eV/Å, and found its force constants by perturbation theory, at 500 eV and Γ. They were interpolated to 4×4×4 wavevectors, with the long-ranged forces of the Born charges. A mode's diffusivity sums its couplings to the others by the heat flux, and we gave that sum's delta function a Gaussian's standard deviation of 1 meV, which is four spacings of the lower half of the modes. The modes have Bose–Einstein statistics, and the structure is frozen at every temperature. Anharmonicity, the long free paths of sound waves, any electrons' heat and a film's interfaces are left out.", "known_error": "It usually reads low, and it failed its check on films. For about 55 bulk oxide glasses at room temperature, it gave a median 0.8 of the measured value, and 0.65 to 1.1 for eight in ten. About a quarter of those were measured as diffusivities, which we multiplied by our own heat capacities. For 19 oxide and nitride films the median was 0.8 too, but that range was 0.5 to 1.6, and it predicted the changes between one laboratory's films no better than assuming none. In–Zn and In–Ga–Zn oxides read 0.45 to 0.75, and no oxide of Hf or Zr could be checked. Other temperatures are nearly unchecked, and the cold values can be much lower still, as Si₃N₄'s was at 100 K.", "at_300_k_w_per_m_k": 0.679, "along_x_y_and_z_at_300_k_w_per_m_k": [0.676, 0.678, 0.682], "by_temperature_w_per_m_k": {"100 K": 0.354, "150 K": 0.477, "200 K": 0.567, "250 K": 0.632, "300 K": 0.679, "400 K": 0.739, "500 K": 0.773, "600 K": 0.794}}, "dielectric_response": {"method": "Perturbation theory in r²SCAN+rVV10 by our DFT code, on a shifted 2×2×2 mesh, with the ions' part from the harmonic modes at Γ. One soft mode can dominate that part in a cell.", "known_error": "These weren't themselves checked against measurements. In 356 oxide cells both constants were a median 2% above those of a method in VASP, whose static constant erred by about 25% against measured oxides. That one was 1.6 to 1.8 times too high for five of nine films with much La or Zr, and only 0.4 to 0.6 of the four highest measured constants, those of Nb₂O₅, SrTa₂O₆, LaLuO₃ and a bismuth borate.", "electronic_dielectric_constant": 3.91, "static_dielectric_constant": 17.9, "mean_born_charges_e": {"Al": 2.84, "La": 4.27, "O": -2.33, "Ta": 5.46}}, "run_times": ["r²SCAN+rVV10 relaxation, perturbation theory with a field and Allen–Feldman sums in our DFT code (103 atoms): 707 s on 16 vCPUs (AMD EPYC)."]}